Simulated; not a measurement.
{"formula": "CuTaO3F", "space_group": "P-1", "property": "lattice thermal conductivity", "of": {"temperature_K": 600}, "method": {"name": "the phonons' Boltzmann equation with three-phonon, four-phonon and isotope scattering but none by spins, and wave-like tunnelling between branches, on forces from r²SCAN", "program": "The DFT code, phono3py 4.13 and FourPhonon 1.3, with our own scripts for the force constants", "known_error": "In our test of r²SCAN near 300 K on 44 crystals that are bonded in three dimensions, it lay typically 13% above single crystals' measured values and 50% above polycrystals', and one in ten was off by a factor of 2. None of those was a metal or a magnet, or held hydrogen."}, "notes": ["The crystal is taken as perfectly ordered, and any mixing of its elements on one kind of site, as in a solid solution, would usually lower the conductivity, and greatly if their masses differ widely.", "The conductivity is a mean over directions, for the perfect lattice as it is at 0 K, whether or not that survives to this temperature.", "The force constants were fitted to the forces in 70 randomly displaced supercells, with Born charges found by perturbation theory with PBEsol+U, on the crystal as relaxed in that, with a U of 7 eV on Cu.", "The forces are those of the antiferromagnetic state that was calculated, at 0 K. Heat that the spins carry is left out, and so is their scattering of phonons. That scattering would lower the lattice's part, above all where the spins are disordered. In our test at 300 K, MnF₂, MnO and MnTe, and NiO and Fe₂O₃ with a U, came out at 0.7 to 1.4 times their measured conductivities, but Cr₂O₃ at 3.4 times.", "The strongest bonds set the cubic forces' share, which says little of a loosely held atom.", "The carriers' medians are weighted by the heat that each mode carries, and that of the free path needn't be the product of the other two. These medians follow whichever modes still carry the heat, so more scattering can raise them.", "The carriers' speed along a direction is only its part that way, and the figures that name no direction are of the mean.", "Branches are counted from the lowest at each wavevector.", "The phonons' mesh has 637 wavevectors, and a listed mode's share of the heat is that of all its equivalent wavevectors together. The modes nearest Γ also stand for the longer waves that the mesh misses, so their shares, and those of the lowest frequencies, depend on the mesh.", "Tunnelling between branches is in the conductivity, and is left out of the shares of the heat and of the medians.", "An element's sites are numbered in the order in which the structure lists them.", "The heat capacity and the diffusivity too are the vibrations' alone.", "Wavevectors q are in the reciprocal axes of the conventional cell.", "The values leave out spin–orbit coupling.", "The remaining notes are on the crystal's structure and ground state.", "r²SCAN can choose the wrong magnetic order, or give one to a crystal that really has none."], "caution": "The crystal's structure or ground state is in some doubt; see the notes after the results.", "values": {"conductivity_W_per_m_K": 4.1, "conductivity_by_axis_W_per_m_K": {"a": 4.8, "b": 2.9, "c": 4.3}, "principal_conductivities_W_per_m_K": [2.2, 4.3, 5.7], "isotopically_pure_conductivity_W_per_m_K": 4.1, "conductivity_in_100_nm_grains_W_per_m_K": 3.2, "conductivity_by_axis_within_one_100_nm_grain_W_per_m_K": {"a": 3.9, "b": 2.4, "c": 3.3}, "frequency_below_which_heat_is_carried_in_100_nm_grains_cm-1": {"50%": 72, "90%": 332}, "percent_of_heat_by_the_lowest_three_branches_in_100_nm_grains": 60, "lattice_thermal_diffusivity_mm2_per_s": 1.3, "isochoric_heat_capacity_MJ_per_m3_K": 3.07, "heat_carriers": {"median_free_path_nm": 17, "median_speed_km_per_s": 2.7, "median_lifetime_ps": 5.4, "percent_of_heat_capacity_that_carries_half_the_heat": 0.98}, "heat_carriers_along_the_best_direction": {"median_speed_km_per_s": 2.4, "median_lifetime_ps": 6.0, "percent_of_heat_capacity_that_carries_half_the_heat": 0.66}, "heat_carriers_along_the_worst_direction": {"median_speed_km_per_s": 1.3, "median_lifetime_ps": 3.9, "percent_of_heat_capacity_that_carries_half_the_heat": 1.4}, "frequency_below_which_heat_is_carried_cm-1": {"50%": 57, "90%": 285}, "percent_of_heat_by_frequency_cm-1": {"0 to 50": 41, "50 to 100": 28, "100 to 150": 11, "150 to 200": 5, "200 to 250": 2, "250 to 300": 2, "300 to 350": 3, "350 to 400": 1, "400 to 450": 1, "over 450": 5}, "percent_of_heat_by_branch": {"1": 21, "2": 28, "3": 20, "4": 2, "5": 2, "6": 2, "7 to 36": 24}, "modes_that_carry_the_most_heat": [{"branch": 1, "at": "q = (1/13, 0, 0)", "equivalent_wavevectors": 2, "frequency_cm-1": 18, "speed_km_per_s": 3.0, "lifetime_ps": 91, "percent_of_heat": 3.3}, {"branch": 2, "at": "q = (0, 0, 1/7)", "equivalent_wavevectors": 2, "frequency_cm-1": 22, "speed_km_per_s": 2.7, "lifetime_ps": 96, "percent_of_heat": 3.3}, {"branch": 3, "at": "q = (1/13, 0, 0)", "equivalent_wavevectors": 2, "frequency_cm-1": 40, "speed_km_per_s": 5.7, "lifetime_ps": 17, "percent_of_heat": 2.3}, {"branch": 2, "at": "q = (0, 1/7, 0)", "equivalent_wavevectors": 2, "frequency_cm-1": 21, "speed_km_per_s": 3.7, "lifetime_ps": 31, "percent_of_heat": 2.0}, {"branch": 3, "at": "q = (0, 1/7, 1/7)", "equivalent_wavevectors": 2, "frequency_cm-1": 50, "speed_km_per_s": 5.7, "lifetime_ps": 13, "percent_of_heat": 1.9}, {"branch": 3, "at": "q = (0, 1/7, 0)", "equivalent_wavevectors": 2, "frequency_cm-1": 39, "speed_km_per_s": 5.6, "lifetime_ps": 13, "percent_of_heat": 1.9}, {"branch": 3, "at": "q = (0, 0, 1/7)", "equivalent_wavevectors": 2, "frequency_cm-1": 51, "speed_km_per_s": 6.1, "lifetime_ps": 9.0, "percent_of_heat": 1.5}, {"branch": 2, "at": "q = (1/13, 0, 0)", "equivalent_wavevectors": 2, "frequency_cm-1": 20, "speed_km_per_s": 3.3, "lifetime_ps": 30, "percent_of_heat": 1.4}], "heat_capacity_weighted_anharmonic_linewidth_percent_of_frequency": 3.9, "cubic_forces_at_classical_thermal_displacements_percent_of_harmonic": 21, "four_phonon_percent_of_heat_carrying_phonons_scattering": 14, "tunnelling_percent_of_conductivity": 13}, "structure": {"cell": {"a": 3.791, "b": 6.617, "c": 6.583, "alpha": 66.67, "beta": 86.54, "gamma": 81.37}, "sites": [["Cu", "2i", 0.2142, 0.3578, 0.1912], ["Ta", "2i", 0.2364, 0.1621, 0.781], ["O", "2i", 0.1773, 0.3944, 0.8886], ["O", "2i", 0.225, 0.3096, 0.4882], ["O", "2i", 0.2513, 0.9169, 0.144], ["F", "2i", 0.3335, 0.8535, 0.7586]], "relaxed_in": "r²SCAN", "starting_structure": "a calculated one from the Open Quantum Materials Database"}, "ground_state": {"method": "r²SCAN", "program": "dft", "energy_above_hull_meV_per_atom": 51, "magnetic_order": "antiferromagnetic"}, "notes_on_the_results": {"notes": ["The direction of the lowest principal value lies 31° from b.", "The conductivity would be 16% higher without four-phonon scattering, and 1% lower in the relaxation-time approximation.", "Our own correction for the longest sound waves, which phono3py's mesh samples poorly, gives 12% of the conductivity.", "The grains' walls are taken to scatter every phonon. The conductivity in grains includes 0.51 W/(m K) of tunnelling, which was calculated again with the walls' scattering added to the modes' widths. The values by axis within one grain include tunnelling.", "Tunnelling isn't calculated again for the mean values without four-phonon scattering and with one isotope of each element, but is held at 0.51 W/(m K).", "By the fitted force constants, the lowest optical mode at Γ is 97 cm⁻¹, with 45% of its kinetic energy on Ta, 36% on Cu and 16% on O (10% on O2); and the lowest mode of the waves that double the cell, at q = (0, 0, 1/2), is 29 cm⁻¹, with 72% of its kinetic energy on Ta and 16% on O. Under 40 cm⁻¹ the fit can be off by tens of cm⁻¹, and can hide a weak instability. A mode can be low because its atoms are heavy, so these shares needn't show which atom is held most loosely.", "A separate calculation of its harmonic spectrum, by frozen waves, found no imaginary mode at its own wavevectors.", "The remaining notes are on the crystal's structure and ground state.", "Without a U, the gap in r²SCAN of a compound with moments on an open d shell can be several times too narrow."]}, "run_times": {"this_property": ["Drawing of randomly displaced supercells: 3 s on 4 vCPUs (AMD EPYC).", "r²SCAN single point, 74 runs (spin-polarised): from 32 s (96 atoms, 5 k-points) to 2.8 min (120 atoms, 16 k-points) on 16 vCPUs, summing to 78 min.", "PBEsol+U single point, 3 runs (24 atoms, spin-polarised): from 8 s (36 k-points) to 34 s (150 k-points) on 16 vCPUs (AMD EPYC), summing to 50 s.", "PBEsol+U single point, 2 runs (24 atoms, 20 k-points, spin-polarised, light settings): 12 to 14 s each on 4 vCPUs (AMD EPYC).", "PBEsol+U search for the lowest filling of the orbitals, 2 runs (24 atoms, 8 k-points, spin-polarised, light settings): 12 to 27 s each on 4 vCPUs (AMD EPYC).", "PBEsol+U relaxation (24 atoms, 36 k-points, spin-polarised, 7 steps): 18 s on 16 vCPUs (AMD EPYC).", "PBEsol+U single point with band energies, 3 runs (24 atoms, 150 k-points, spin-polarised): from 19 s (bands at 15 k-points) to 61 s (bands at 150 k-points) on 16 vCPUs (AMD EPYC), summing to 1.9 min.", "PBEsol+U DFPT permittivity and Born charges with their ground state (24 atoms, 56 k-points, further k-points of its own for the field's response, spin-polarised): 58 s on 16 vCPUs (AMD EPYC).", "phono3py and FourPhonon, phonon Boltzmann transport with three-phonon scattering and randomly sampled four-phonon processes, after a fit of force constants to given forces (12 atoms, 637 three-phonon q-points): 9.8 min on 16 vCPUs (AMD EPYC).", "Together these used 24 vCPU-hours."]}}